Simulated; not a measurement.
{"series": "Ions by the loss of NH2 from SnF(NH2)ₙ, in the gas", "what_changes": "the number of NH2 ligands, n", "about": "These values are gathered from the members' own records, and the series may have further members that aren't given here. A pair of members is compared in the methods that have both. The methods disagree on it if two put it in opposite orders, each by more than any stated margin, and it's otherwise too close to tell if one is within that margin. Signs are counted likewise. A percentage is null where the mean size is within the margin. Agreement between methods doesn't show that they're right.", "quantities": [{"quantity": "the threshold at 0 K of dissociative attachment, with the electron on what is lost, in eV", "methods_and_checks": ["A threshold is the least energy that an electron has to bring for the parts at rest, with no barrier or resonance calculated, and a negative one means that the step gives out energy. Single points in PySCF, in a triple-zeta basis with diffuse functions (quadruple zeta for CCSD(T)), on ωB97X-D3(BJ) structures, with a shared spin–orbit shift and, unless the value is vertical, zero-point energy. A member may never have been made. Each ion has the lowest form that any start reached. Other isomers weren't searched for, and may lie lower. Thresholds of attachment aren't checked against measurements."], "members": [{"member": "e⁻ + SnF(NH2) → SnF + NH2⁻", "ωB97M-V": 2.66, "PBE0-D3(BJ)": 2.71, "r²SCAN-D4": 2.71, "B2GP-PLYP-D3(BJ)": 2.69, "CCSD(T)": 2.65}, {"member": "e⁻ + SnF(NH2)2 → SnF(NH2) + NH2⁻", "ωB97M-V": 0.44, "PBE0-D3(BJ)": 0.63, "r²SCAN-D4": 0.66, "B2GP-PLYP-D3(BJ)": 0.4, "CCSD(T)": 0.38}, {"member": "e⁻ + SnF(NH2)3 → SnF(NH2)2 + NH2⁻", "ωB97M-V": 2.45, "PBE0-D3(BJ)": 2.41, "r²SCAN-D4": 2.24, "B2GP-PLYP-D3(BJ)": 2.42, "CCSD(T)": 2.47}], "agreement": {"margin": 0.05, "all methods": {"on_each_member's_sign": {"agree": 3, "disagree": 0}, "on_each_pair's_order": {"agree": 3, "disagree": 0}}, "PBE0-D3(BJ) against ωB97M-V": {"on_each_member's_sign": {"agree": 3, "disagree": 0}, "on_each_pair's_order": {"agree": 3, "disagree": 0}, "mean_difference": 0.0667, "mean_absolute_difference_as_percent_of_the_mean_size": 5.0, "mean_absolute_difference_in_changes_between_members_as_percent_of_their_mean_size": 10.4}, "r²SCAN-D4 against ωB97M-V": {"on_each_member's_sign": {"agree": 3, "disagree": 0}, "on_each_pair's_order": {"agree": 3, "disagree": 0}, "mean_difference": 0.02, "mean_absolute_difference_as_percent_of_the_mean_size": 8.6, "mean_absolute_difference_in_changes_between_members_as_percent_of_their_mean_size": 19.4}, "B2GP-PLYP-D3(BJ) against ωB97M-V": {"on_each_member's_sign": {"agree": 3, "disagree": 0}, "on_each_pair's_order": {"agree": 3, "disagree": 0}, "mean_difference": -0.0133, "mean_absolute_difference_as_percent_of_the_mean_size": 1.8, "mean_absolute_difference_in_changes_between_members_as_percent_of_their_mean_size": 3.2}, "CCSD(T) against ωB97M-V": {"on_each_member's_sign": {"agree": 3, "disagree": 0}, "on_each_pair's_order": {"agree": 3, "disagree": 0}, "mean_difference": -0.0167, "mean_absolute_difference_as_percent_of_the_mean_size": 1.6, "mean_absolute_difference_in_changes_between_members_as_percent_of_their_mean_size": 3.6}}}, {"quantity": "the threshold at 0 K of dissociative ionisation, in eV", "methods_and_checks": ["A threshold is the least energy that an electron has to bring for the parts at rest, with no barrier or resonance calculated, and a negative one means that the step gives out energy. Single points in PySCF, in a triple-zeta basis with diffuse functions (quadruple zeta for CCSD(T)), on ωB97X-D3(BJ) structures, with a shared spin–orbit shift and, unless the value is vertical, zero-point energy. A member may never have been made. Each ion has the lowest form that any start reached. Other isomers weren't searched for, and may lie lower. The check that follows covers only the members that are marked as within it. On 16 measured thresholds of dissociative ionisation (of halomethanes, three hydrides and three carbonyls), ωB97M-V is off by a mean of 0.25 eV (2.1%), which passes the limit of 3% that was set beforehand, as do its trends."], "members": [{"member": "e⁻ + SnF(NH2) → SnF⁺ + NH2 + 2 e⁻", "ωB97M-V": 10.56, "PBE0-D3(BJ)": 10.54, "r²SCAN-D4": 10.58, "B2GP-PLYP-D3(BJ)": 10.55, "CCSD(T)": 10.6}, {"member": "e⁻ + SnF(NH2)2 → SnF(NH2)⁺ + NH2 + 2 e⁻", "ωB97M-V": 10.18, "PBE0-D3(BJ)": 10.15, "r²SCAN-D4": 10.17, "B2GP-PLYP-D3(BJ)": 10.09, "CCSD(T)": 10.22}, {"member": "e⁻ + SnF(NH2)3 → SnF(NH2)2⁺ + NH2 + 2 e⁻", "ωB97M-V": 10.68, "PBE0-D3(BJ)": 10.55, "r²SCAN-D4": 10.51, "B2GP-PLYP-D3(BJ)": 10.64, "CCSD(T)": 10.74}], "agreement": {"margin": 0.05, "all methods": {"on_each_member's_sign": {"agree": 3, "disagree": 0}, "on_each_pair's_order": {"agree": 2, "disagree": 1}}, "PBE0-D3(BJ) against ωB97M-V": {"on_each_member's_sign": {"agree": 3, "disagree": 0}, "on_each_pair's_order": {"agree": 2, "disagree": 0, "too_close_to_tell": 1}, "mean_difference": -0.06, "mean_absolute_difference_as_percent_of_the_mean_size": 0.6, "mean_absolute_difference_in_changes_between_members_as_percent_of_their_mean_size": 22.0}, "r²SCAN-D4 against ωB97M-V": {"on_each_member's_sign": {"agree": 3, "disagree": 0}, "on_each_pair's_order": {"agree": 2, "disagree": 1}, "mean_difference": -0.0533, "mean_absolute_difference_as_percent_of_the_mean_size": 0.6, "mean_absolute_difference_in_changes_between_members_as_percent_of_their_mean_size": 38.0}, "B2GP-PLYP-D3(BJ) against ωB97M-V": {"on_each_member's_sign": {"agree": 3, "disagree": 0}, "on_each_pair's_order": {"agree": 3, "disagree": 0}, "mean_difference": -0.0467, "mean_absolute_difference_as_percent_of_the_mean_size": 0.4, "mean_absolute_difference_in_changes_between_members_as_percent_of_their_mean_size": 16.0}, "CCSD(T) against ωB97M-V": {"on_each_member's_sign": {"agree": 3, "disagree": 0}, "on_each_pair's_order": {"agree": 3, "disagree": 0}, "mean_difference": 0.0467, "mean_absolute_difference_as_percent_of_the_mean_size": 0.4, "mean_absolute_difference_in_changes_between_members_as_percent_of_their_mean_size": 4.0}}}, {"quantity": "the threshold at 0 K of dissociative attachment, with the electron on what remains, in eV", "methods_and_checks": ["A threshold is the least energy that an electron has to bring for the parts at rest, with no barrier or resonance calculated, and a negative one means that the step gives out energy. Single points in PySCF, in a triple-zeta basis with diffuse functions (quadruple zeta for CCSD(T)), on ωB97X-D3(BJ) structures, with a shared spin–orbit shift and, unless the value is vertical, zero-point energy. A member may never have been made. Each ion has the lowest form that any start reached. Other isomers weren't searched for, and may lie lower. Thresholds of attachment aren't checked against measurements."], "members": [{"member": "e⁻ + SnF(NH2) → SnF⁻ + NH2", "ωB97M-V": 2.28, "PBE0-D3(BJ)": 2.1, "r²SCAN-D4": 2.01, "B2GP-PLYP-D3(BJ)": 2.29, "CCSD(T)": 2.25}, {"member": "e⁻ + SnF(NH2)2 → SnF(NH2)⁻ + NH2", "ωB97M-V": 0.57, "PBE0-D3(BJ)": 0.57, "r²SCAN-D4": 0.57, "B2GP-PLYP-D3(BJ)": 0.54, "CCSD(T)": 0.55}, {"member": "e⁻ + SnF(NH2)3 → SnF(NH2)2⁻ + NH2", "ωB97M-V": 0.54, "PBE0-D3(BJ)": 0.52, "r²SCAN-D4": 0.39, "B2GP-PLYP-D3(BJ)": 0.48, "CCSD(T)": 0.56}], "agreement": {"margin": 0.05, "all methods": {"on_each_member's_sign": {"agree": 3, "disagree": 0}, "on_each_pair's_order": {"agree": 2, "disagree": 0, "too_close_to_tell": 1}}, "PBE0-D3(BJ) against ωB97M-V": {"on_each_member's_sign": {"agree": 3, "disagree": 0}, "on_each_pair's_order": {"agree": 2, "disagree": 0, "too_close_to_tell": 1}, "mean_difference": -0.0667, "mean_absolute_difference_as_percent_of_the_mean_size": 5.9, "mean_absolute_difference_in_changes_between_members_as_percent_of_their_mean_size": 10.3}, "r²SCAN-D4 against ωB97M-V": {"on_each_member's_sign": {"agree": 3, "disagree": 0}, "on_each_pair's_order": {"agree": 2, "disagree": 0, "too_close_to_tell": 1}, "mean_difference": -0.14, "mean_absolute_difference_as_percent_of_the_mean_size": 12.4, "mean_absolute_difference_in_changes_between_members_as_percent_of_their_mean_size": 15.5}, "B2GP-PLYP-D3(BJ) against ωB97M-V": {"on_each_member's_sign": {"agree": 3, "disagree": 0}, "on_each_pair's_order": {"agree": 2, "disagree": 0, "too_close_to_tell": 1}, "mean_difference": -0.0267, "mean_absolute_difference_as_percent_of_the_mean_size": 2.9, "mean_absolute_difference_in_changes_between_members_as_percent_of_their_mean_size": 4.0}, "CCSD(T) against ωB97M-V": {"on_each_member's_sign": {"agree": 3, "disagree": 0}, "on_each_pair's_order": {"agree": 2, "disagree": 0, "too_close_to_tell": 1}, "mean_difference": -0.01, "mean_absolute_difference_as_percent_of_the_mean_size": 2.1, "mean_absolute_difference_in_changes_between_members_as_percent_of_their_mean_size": 2.9}}}]}